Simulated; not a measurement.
{"formula": "Ba3Sr4Mg", "space_group": "P4/mmm", "property": "plasma frequency and Fermi velocity", "method": {"name": "r²SCAN", "program": "The DFT code and BoltzTraP2 26.3.1", "known_error": "In our tests on 28 metals, its plasma frequencies missed the measured ones by 13% in the median and were mostly too high, most of all in the magnets Fe and FeSn, at 1.7 and 2.6 times the measured."}, "notes": ["BoltzTraP2 interpolated the bands from 144 irreducible k-points. The sums over the Fermi surface are at 300 K, without spin–orbit coupling. The plasma frequency is Drude's, unscreened. All electrons are taken to have one mean free path λ, which isn't calculated. Correlations that make electrons heavier are left out.", "These are the figures of the magnetic order that is given, and can change much with that order."], "caution": "Some of these results are doubtful; see the notes after them.", "values": {"plasma_frequency_eV": 2.15, "rms_fermi_velocity_1e5_m_per_s": 3.43, "resistivity_times_mean_free_path_1e-16_ohm_m2": 45.3, "lowest_plasma_frequency_eV": 1.27, "highest_plasma_frequency_eV": 2.47, "resistivity_times_mean_free_path_along_best_axis_1e-16_ohm_m2": 34.6, "resistivity_times_mean_free_path_along_worst_axis_1e-16_ohm_m2": 118}, "structure": {"cell": {"a": 4.245, "c": 24.704}, "sites": [["Ba", "1a", 0, 0, 0], ["Ba", "2g", 0, 0, 0.2771], ["Sr", "2h", 0.5, 0.5, 0.1367], ["Sr", "2h", 0.5, 0.5, 0.4158], ["Mg", "1b", 0, 0, 0.5]], "relaxed_in": "r²SCAN", "starting_structure": "a calculated one from the Alexandria database"}, "ground_state": {"method": "r²SCAN", "program": "dft", "energy_above_hull_meV_per_atom": 23, "magnetic_order": "ferrimagnetic", "kind_of_order_is_decided_in_this_method": false}, "notes_on_the_results": {"notes": ["Those differ slightly, which adds to the error of any difference between the runs, and can by itself fail a check.", "The plasma frequency is 2.47 eV in the ab plane and 1.27 along c, with a root mean square of 2.15.", "The resistivity times λ is 34.6 × 10⁻¹⁶ Ω m² in the ab plane and 118 along c, with a harmonic mean of 45.3.", "The mean plasma frequency is 1.62 eV for the majority spin and 1.41 eV for the minority spin, which add in squares. In these sums the two spins have 0.50 and 0.33 states per eV and atom, with root-mean-square velocities of 3.35 and 3.56 × 10⁵ m/s. With one relaxation time, the current's spin polarisation is 14%, in favour of the majority spin.", "The remaining notes are on the crystal's structure and ground state.", "DFT often gives a metal weak moments that the real one lacks, so this one's may not be real."]}, "run_times": {"this_property": ["r²SCAN single point with band energies, 6 runs (8 atoms, 196 k-points, spin-polarised): from 51 s (bands at 30 k-points) to 82 s (bands at 144 k-points) on 16 vCPUs (AMD EPYC), summing to 6.5 min.", "r²SCAN single point with band energies, 8 runs (8 atoms, 196 k-points, spin-polarised): from 67 s (bands at 30 k-points) to 4.7 min (bands at 320 k-points) on 16 vCPUs (AMD EPYC), summing to 25 min.", "BoltzTraP2, band interpolation and Boltzmann transport, 3 runs (8 atoms): from 4 s (19 bands, 30 irreducible k-points) to 6 s (20 bands, 144 irreducible k-points) on 4 vCPUs (AMD EPYC), summing to 15 s.", "Together these used 8.3 vCPU-hours."]}}